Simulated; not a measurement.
{"formula": "NaAgIn2S4", "space_group": "I-4", "property": "Bader charges", "method": {"name": "r²SCAN+rVV10, with Bader's analysis of the density", "program": "our DFT code", "known_error": "In our tests on over 100 crystals, our DFT code's and VASP's mean charges of an element differed by 0.01 e in the median, and by about 0.3 e at most, in perchlorates, where our DFT code's match a calculation with all the electrons."}, "notes": ["A Bader charge is not an oxidation state: in a salt it's usually smaller, and in an alloy it also counts how the atoms share the space.", "Our own script averages the atoms' charges, and gives any maximum of the density on a bond between two like atoms of a non-metal or metalloid to those atoms.", "The remaining notes are on the crystal's structure and ground state.", "r²SCAN+rVV10 puts Cu's and Ag's filled d levels too high, so such a compound's gap is typically 0.6 to 1.1 eV too narrow, and can close."], "structure": {"cell": {"a": 6.087, "c": 10.891}, "sites": [["Na", "2a", 0, 0, 0], ["Ag", "2c", 0, 0.5, 0.25], ["In", "2b", 0, 0, 0.5], ["In", "2d", 0, 0.5, 0.75], ["S", "8g", 0.2277, 0.2416, 0.6294]], "relaxed_in": "r²SCAN+rVV10", "starting_structure": "a calculated one from the Open Quantum Materials Database"}, "values": {"mean_charges_e": {"Na": 0.85, "Ag": 0.43, "In": 1.35, "S": -0.99}, "mean_basin_volumes_Å3": {"Na": 9.8, "Ag": 23.7, "In": 19.2, "S": 32.5}}, "ground_state": {"method": "r²SCAN+rVV10", "program": "our DFT code", "energy_above_hull_meV_per_atom": 45, "magnetic_order": "none"}, "run_times": {"this_property": ["Our DFT code, r²SCAN+rVV10 single point with Bader charges (8 atoms, 200 k-points): 36 s on 4 vCPUs (Intel Xeon)."]}}